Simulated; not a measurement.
{"formula": "ZrTaFe2", "space_group": "Fm-3m", "property": "relaxed structure and formation energy", "method": {"name": "r²SCAN", "program": "dft", "known_error": "On magnetic metals in our tests, it missed measured formation enthalpies by 0.08 eV per atom and volumes by 2% on average. Its competing phases and elements may have used any of our builds. Put on one zero, their energies agreed within 0.13 meV per atom in nine of ten, but about one magnetic run in fifty ended in another state."}, "notes": ["A learned potential took the relaxation's first steps, and DFT finished it. No distortion of lower symmetry was looked for, except any that an order of spins or orbitals brings, so the crystal may be unstable against one.", "The values with spin–orbit coupling rest on a further run, with no atom moved and the spins started along c. All the others leave it out.", "The hull is built from a list of measured and predicted phases of these elements, in the same method. Most of those were relaxed by a learned potential and then loosely by DFT, which in a few left the potential's cell as it was.", "In our tests the cohesive energies of 22 transition metals missed by 0.4 eV per atom on average, and a compound carries its elements' errors in proportion.", "The states at the Fermi level are averaged over about 0.1 eV.", "The formation energy is relative to ω-Zr (lower in r²SCAN than its usual form), bcc Ta and ferromagnetic bcc Fe.", "Our list of phases has no other structure of this formula, so none was compared.", "r²SCAN puts the magnetic metals Cr, Fe and Co too low in energy beside many of their compounds, so one that has been made can seem unstable, most of all where that element is among its competing phases. In our tests, the formation energies of CoSb, Co₂P, Zr₂Co, HfCo₂, FeGe, FeSi and Cr₃Si lay about 0.1 to 0.2 eV per atom above measured ones, but those of Pt's alloys with Cr or Fe (CrPt₃, FePt, FePt₃ and Fe₃Pt) lay about as far below.", "r²SCAN can give a metal moments that are too large, or that the real one lacks, and can choose the wrong order."], "caution": "Some of these results are doubtful; see the notes after them.", "structure": {"cell": {"a": 6.239}, "sites": [["Zr", "4a", 0, 0, 0], ["Ta", "4b", 0.5, 0.5, 0.5], ["Fe", "8c", 0.25, 0.25, 0.25]], "relaxed_in": "r²SCAN", "before_relaxation": {"source": "a calculated one from the Alexandria database", "space_group": "Fm-3m", "cell": {"a": 6.232}, "sites": [["Zr", "4a", 0, 0, 0], ["Ta", "4b", 0.5, 0.5, 0.5], ["Fe", "8c", 0.25, 0.25, 0.25]]}}, "values": {"formation_energy_eV_per_atom": -0.015, "energy_above_hull_meV_per_atom": 137, "cohesive_energy_eV_per_atom": 5.76, "band_gap_eV": 0.0, "states_at_fermi_level_per_eV_per_atom": 0.64, "unenhanced_sommerfeld_coefficient_mJ_per_K2_per_mol_of_atoms": 1.51, "density_g_per_cm3": 10.5, "volume_Å3_per_atom": 15.18, "magnetic_order": "antiferromagnetic", "kind_of_order_is_decided_in_this_method": true, "net_moment_μB_per_formula_unit": 0.0, "formation_energy_with_spin_orbit_eV_per_atom": -0.021, "band_gap_with_spin_orbit_eV": 0.0, "states_at_fermi_level_with_spin_orbit_per_eV_per_atom": 0.64, "dimensions_of_bonding": 3, "is_polar": false, "nearest_neighbours_Å": {"Ta–Fe": 2.7, "Zr–Fe": 2.7}, "neighbours": {"Zr": "8 Fe at 2.70 Å and 6 Ta at 3.12 Å", "Ta": "8 Fe at 2.70 Å and 6 Zr at 3.12 Å", "Fe": "4 Zr at 2.70 Å, 4 Ta at 2.70 Å and 6 Fe at 3.12 Å"}, "lowest_mixture_of_other_formulas": [{"formula": "ZrFe2", "space_group": "Fd-3m", "share_of_atoms": 0.75, "formation_energy_eV_per_atom": -0.199, "structure_is_from": "the Materials Project"}, {"formula": "Ta", "space_group": "P-42_1m", "share_of_atoms": 0.25, "formation_energy_eV_per_atom": -0.01, "lies_below_the_elements_reference": true, "structure_is_from": "the Materials Project"}], "energy_above_that_mixture_meV_per_atom": 137}, "notes_on_the_results": {"notes": ["The relaxed crystal is itself among the listed phases, one built by analogy.", "In its magnetic order, a distortion strains the crystal by up to 1.5%, which is averaged out in the structure that is given."]}, "run_times": {"relaxation_and_ground_state": ["The learned potential PET-OMat, first guess at the structure, which DFT may not use (4 atoms): 7 s on 4 vCPUs (AMD EPYC).", "r²SCAN single point, 4 runs (4 atoms, spin-polarised): from 11 s (9×9×9 k-mesh, light settings) to 22 s (864 k-points, light settings) on 4 vCPUs (Intel Xeon), summing to 63 s.", "r²SCAN relaxation, 2 runs (4 atoms, spin-polarised): 13 s (9×9×9 k-mesh, 5 steps) and 13 s (8×8×8 k-mesh, 8 steps) on 4 vCPUs (Intel Xeon).", "r²SCAN relaxation, 5 runs (spin-polarised): from 13 s (4 atoms, 3,456 k-points, 5 steps) to 19 s (4 atoms, 15×15×15 k-mesh, 6 steps) on 16 vCPUs (Intel Xeon), summing to 77 s.", "r²SCAN single point, 13 runs (light settings): from 6 s (4 atoms, 9×9×9 k-mesh) to 31 s (8 atoms, 432 k-points, spin-polarised) on 4 vCPUs (Intel Xeon), summing to 3.9 min.", "r²SCAN single point, 2 runs (spin-polarised): 10 s (8 atoms, 1,728 k-points) and 15 s (16 atoms, 256 k-points, light settings) on 16 vCPUs.", "r²SCAN single point with band energies (8 atoms, 1,728 k-points, bands at 186 k-points, spin-polarised): 13 s on 16 vCPUs (AMD EPYC).", "r²SCAN single point with density of states (8 atoms, 245 k-points, 1,960-point k-mesh for the density of states, spin-polarised): 12 s on 16 vCPUs (Intel Xeon).", "r²SCAN+SOC single point with density of states (8 atoms, 245 k-points, 1,960-point k-mesh for the density of states): 49 s on 16 vCPUs (Intel Xeon).", "Together these used 69 vCPU-minutes."]}}